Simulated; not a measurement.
{"formula": "K3Na3MnBr8", "space_group": "R-3m", "property": "effective masses", "method": {"name": "r²SCAN+U+rVV10 without spin–orbit coupling or phonons, as the bare bands' conductivity masses, averaged over each edge's carriers at 300 K", "program": "The DFT code and BoltzTraP2 26.3.1"}, "notes": ["A carrier's mass is the harmonic mean over directions.", "The distance to the next band is the least at one k-point, among the states within 0.1 eV of the edge.", "The masses are averaged over magnetic domains.", "The moments are held in their order, which a real crystal may have lost at 300 K. Another order, even of nearly the same energy, can halve or double a heavy mass.", "These masses can depend strongly on the U, and with the same U two codes differed by a quarter in one of our tests. Real carriers in such a crystal may hop as small polarons, which are left out.", "The remaining notes are on the crystal's structure and ground state.", "In our tests on five chlorides and bromides, the gap in r²SCAN with a U was up to 1.5 eV too narrow.", "r²SCAN+U+rVV10 can choose the wrong magnetic order, or give one to a crystal that really has none."], "caution": "Some of these results are doubtful; see the notes after them.", "structure": {"cell": {"a": 8.502, "c": 22.311}, "sites": [["K", "9d", 0.5, 0, 0.5], ["Na", "9e", 0.5, 0, 0], ["Mn", "3a", 0, 0, 0], ["Br", "6c", 0, 0, 0.2594], ["Br", "18h", 0.1542, 0.8458, 0.0687]], "relaxed_in": "r²SCAN+U+rVV10 (U = 1.7 eV on Mn)", "starting_structure": "a calculated one from the Alexandria database"}, "values": {"electron_mass_mₑ": 0.4, "electron_density_of_states_mass_mₑ": 0.39, "effective_density_of_conduction_states_at_300_K_per_cm3": 6.2e+18, "distance_to_the_next_conduction_band_of_its_spin_eV": 0.28, "hole_mass_mₑ": 4.2, "hole_masses_by_direction_mₑ": {"in the ab plane": 3.4, "along c": 8.5}, "hole_density_of_states_mass_mₑ": 4.5, "effective_density_of_valence_states_at_300_K_per_cm3": 2.4e+20, "distance_to_the_next_valence_band_of_its_spin_eV": 0.01}, "ground_state": {"method": "r²SCAN+U+rVV10", "program": "dft", "energy_above_hull_meV_per_atom": 28, "magnetic_order": "antiferromagnetic", "kind_of_order_is_decided_in_this_method": false}, "notes_on_the_results": {"notes": ["The magnetic cell is twice as large as the crystal's primitive cell. That folds the bands, so the next band can be the same one, brought from another wavevector.", "The remaining notes are on the crystal's structure and ground state.", "The magnetic order is undecided, since the lowest states are too close to rank with confidence. The spins lie 8.5 Å or more apart and hardly couple, so they would be paramagnetic at all but the lowest temperatures.", "The gap depends on the order: in r²SCAN+U+rVV10 and on the same k-points, another state, with a net moment of 5.0 μB per formula unit, has a gap that is 0.16 eV narrower."], "on_the_method": {"known_error": "We have no test on magnets or on bands as narrow as its holes', whose masses depend strongly on the functional and the U, and whose real carriers often hop as small polarons."}}, "run_times": {"this_property": ["r²SCAN+U+rVV10 single point with band energies, 7 runs (30 atoms, 54 k-points, spin-polarised): from 21 s (bands at 1 k-point) to 5.7 min (bands at 320 k-points) on 16 vCPUs, summing to 15 min.", "BoltzTraP2, band interpolation and Boltzmann transport (30 atoms, 12 bands, 443 irreducible k-points): 8 s on 4 vCPUs (AMD EPYC).", "Together these used 3.9 vCPU-hours."]}}